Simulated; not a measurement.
{"formula": "Ta3Al2C", "space_group": "P4_132", "property": "dilute substitutional solute", "of": {"solute": "O", "on_the_site_of": "C"}, "method": {"name": "r²SCAN supercell, relaxed in a fixed cell and corrected for its strain", "program": "dft", "known_error": "In pure non-magnetic metals, plain r²SCAN missed 22 measured heats of solution by 0.13 eV on average and up to 0.5, 32 changes of volume by 0.6 Å³ and up to 3.8, with transition metals' the worst, and 18 bindings with a vacancy by 0.07 eV and up to 0.2, and all three heats at saturation were 0.3 to 0.7 eV too high; no compound was checked."}, "notes": ["One atom of O took the place of one of C in a supercell of 48 atoms that repeats every 10.0 Å, and the atoms were relaxed in the fixed cell.", "The values leave out spin–orbit coupling."], "structure": {"cell": {"a": 7.059}, "sites": [["Ta", "12d", 0.125, 0.2049, 0.4549], ["Al", "8c", 0.0704, 0.0704, 0.0704], ["C", "4a", 0.375, 0.375, 0.375]], "relaxed_in": "r²SCAN", "starting_structure": "a calculated one from the Materials Project"}, "values": {"replaces": "C", "heat_of_solution_from_its_element_eV": -3.7, "chemical_potential_of_the_replaced_atom_for_that_heat_from_its_element_eV": -1.62, "heat_of_solution_at_saturation_eV": 1.54, "change_of_volume_Å3_per_solute_atom": -1.9}, "ground_state": {"method": "r²SCAN", "program": "dft", "energy_above_hull_meV_per_atom": 0, "magnetic_order": "none"}, "notes_on_the_results": {"notes": ["Its heat of solution on C is −3.70 eV, counted from O₂ molecules, so dissolving it gives off heat. That is for the growth of the host that favours the solute most, with a chemical potential, counted from the element at 0 K, of −1.62 eV for C, in equilibrium with solid Ta₂Al from the Materials Project and solid TaAl₃ from the Materials Project. At saturation the heat on C is 1.54 eV, with chemical potentials, counted from the elements at 0 K, of −5.23 eV for O and −1.61 eV for C, in equilibrium with solid Ta₂Al from the Materials Project, solid Ta₂C from the Materials Project and solid Al₂O₃ from the Materials Project. The higher the heat at saturation, the less dissolves there. The other elements' sites weren't calculated, and may be cheaper.", "Relaxing moves the nearest atoms: 6 Ta by 0.02 Å outwards. The O stays on the site, and as nearest neighbours has 6 Ta at 2.23 Å. By the cell's stress and the host's bulk modulus, each atom of O would shrink the crystal by 1.9 Å³, or 13% of a mean atom's volume. This state has no moments, and no run started with one on the solute.", "No site between the atoms was calculated. The cell was relaxed again after the O had been pushed 0.3 Å off its place, so that no symmetry could hold it. That gained no more than 0.02 eV. A lower form may still have been missed. Zero-point motion and the entropy of vibrations are left out."]}, "run_times": {"this_property": ["Choice of a supercell: 2 s on 16 vCPUs (AMD EPYC).", "r²SCAN single point (24 atoms, 432 k-points): 13 s on 16 vCPUs (AMD EPYC).", "r²SCAN single point, 4 runs: from 11 s (24 atoms, 432 k-points) to 51 s (48 atoms, 6×6×6 k-mesh) on 16 vCPUs (AMD EPYC), summing to 1.8 min.", "r²SCAN relaxation in a fixed cell, 3 runs (48 atoms, 3×3×3 k-mesh): from 13 s (4 steps) to 40 s (5 steps) on 16 vCPUs (AMD EPYC), summing to 73 s.", "Together these used 53 vCPU-minutes.", "Its runs, timed or not, include those on the perfect crystal, but not any shared ones behind its elements' energies and its competing phases."]}}